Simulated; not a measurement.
{"molecule": "ZnMe2(NHMe2)", "what": "The cross section and rate for the ionisation of (dimethylamine)dimethylzinc by electrons, with its polarisability, in the gas", "formula": "C4H13NZn", "ligands": {"Me": "methyl", "NHMe2": "dimethylamine"}, "about": "Each species is calculated as one molecule in vacuum, in its lowest form found. Molecules are chosen to fill series, and some have never been made.", "series": ["The ions of Zn(NHMe2)X2, in the gas", "The ions of ZnMe2L (L neutral), in the gas"], "method": {"structure": "The lowest form found of the neutral, a singlet, from starts that the learned potential OrbMol-v2 proposed. It was relaxed in ωB97X-D3(BJ), in PySCF.", "cross_section": "The binary-encounter-Bethe (BEB) model of Kim and Rudd (Phys. Rev. A 50, 3954), a formula with no fitted constant, on the binding and kinetic energies of Hartree–Fock orbitals from PySCF 2.15.1. Those are in def2-TZVP. The level with the largest share (99%) of the orbital that ωB97X-D3(BJ)'s ion lacks is moved to ωB97M-V's vertical ionisation energy, as is any that lies above that, and the others keep Hartree–Fock's energies, which are often too deep. The rates depend strongly on those levels, so they're rougher than the peak. It's the total over all the ions that a collision gives, but leaves out excitation followed by autoionisation. Orbitals of like energies are listed together. Atoms beyond Ne have that basis uncontracted, and SBKJC core potentials, after Huo and Kim (Chem. Phys. Lett. 319, 576). Ionisation from those cores is left out.", "on_G₀W₀'s_levels": "The same sum, on ωB97X-D3(BJ)'s orbitals in that basis, with their binding energies from PySCF's G₀W₀ (density-fitted, by analytic continuation), and with no level moved. Each estimates a band of the photoelectron spectrum, without spin–orbit coupling, though beyond about 20 eV a real band often breaks up into satellites. Levels that DFT puts deeper than 40 eV only keep DFT's energies, and are marked so. A level's make-up is Löwdin's, in the free atoms' orbitals.", "dipole_and_polarisability": "ωB97M-V without its VV10 term, in PySCF, with all electrons in x2c-TZVPPall and diffuse functions. The polarisability is the electronic part alone, from the dipole in small static fields."}, "checks_against_measurements": ["On 13 measured peak cross sections of main-group molecules (etchants, CO2 and halides of Si, Ga, Ge and Sn), BEB on Hartree–Fock's levels is off by a mean of 1.54 Å² (20.6%), and it misses the limits that were set beforehand (20% in values, 50% in their differences, and 85% of those with the right sign). Its mean signed error is -9.8%, and its largest is 3.71 Å². Its differences between related molecules are 38% off, and 10 of the 11 that are clearly not zero have the right sign. On those 13, BEB on G₀W₀'s levels is off by 22.7%, and misses the limits too. On 7 more (alcohols, oxides of nitrogen and C2H2), which are too few to judge, the two are off by 12.5% and 20.6%, or 16.1% and 19.5% with a rough value for SiMe4.", "The rates, and the cross sections away from the peak, aren't checked.", "On 240 measured photoelectron bands up to 20 eV, of 50 small closed-shell molecules with no metal (matched in order), G₀W₀ is off by a mean of 0.24 eV (1.6%) and at most 1.0 eV, which passes the limit of 3% that was set beforehand. On 58 measured first bands of closed shells, many with heavy atoms, G₀W₀ is off by a mean of 0.15 eV (1.3%) and at most 0.5 eV, which passes the limit of 3% that was set beforehand. Radicals' aren't checked.", "On 16 measured polarisabilities (of hydrides, halides, three metallocenes and OsO4), ωB97M-V is off by a mean of 0.31 Å³ (3.6%), which passes the limit of 6% that was set beforehand, as do its trends. It had no case like this one, so this counts as unchecked."], "vertical_ionisation_energy_eV": {"ωB97M-V": 8.6, "PBE0-D3(BJ)": 8.32, "r²SCAN-D4": 8.19, "B2GP-PLYP-D3(BJ)": 8.46, "CCSD(T)": 8.59}, "Hartree–Fock_orbitals_[binding_eV,kinetic_eV,electrons]": [[9.1, 31.9, 2, "moved to the ionisation energy"], [10.0, 46.2, 2], [12.3, 35.5, 2], [13.4, 30.9, 4], [13.6, 25.5, 4], [14.7, 32.8, 4], [15.4, 27.7, 2], [16.9, 36.3, 2], [17.6, 35.1, 2], [18.8, 47.8, 2], [19.9, 283.7, 6], [20.2, 292.3, 4], [23.9, 36.1, 4], [24.0, 44.9, 2], [26.5, 37.1, 2], [33.7, 47.0, 2], [104.6, 151.2, 6], [156.9, 79.2, 2], [305.2, 436.0, 8], [424.2, 601.9, 2]], "BEB_cross_section_Å²": {"10 eV": 0.27, "12 eV": 0.863, "15 eV": 2.3, "20 eV": 5.82, "30 eV": 11.2, "50 eV": 15.8, "70 eV": 16.9, "100 eV": 16.7, "200 eV": 13.6, "500 eV": 8.27, "1000 eV": 5.14}, "its_peak": {"eV": 78, "Å²": 17.0}, "BEB_rate_coefficient_for_Maxwellian_electrons_m³_per_s": {"kT = 2 eV": {"value": 4.8e-16, "with_the_methods'_highest_and_lowest_ionisation_energies": [4.8e-16, 5.8e-16]}, "kT = 3 eV": {"value": 3.5e-15, "with_the_methods'_highest_and_lowest_ionisation_energies": [3.5e-15, 3.9e-15]}, "kT = 5 eV": {"value": 2.2e-14, "with_the_methods'_highest_and_lowest_ionisation_energies": [2.2e-14, 2.3e-14]}, "kT = 10 eV": {"value": 1.1e-13, "with_the_methods'_highest_and_lowest_ionisation_energies": [1.1e-13, 1.2e-13]}}, "on_G₀W₀'s_levels": {"G₀W₀_levels_[binding_eV,kinetic_eV,electrons,make-up]": [[8.7, 34.6, 2, "87% C 2p"], [9.2, 60.8, 2, "36% N 2p, 34% C 2p"], [11.4, 38.7, 2, "34% C 2p, 26% N 2p"], [12.6, 47.9, 4, "52% C 2p, 38% H 1s"], [12.9, 25.6, 2, "58% C 2p, 39% H 1s"], [12.9, 29.0, 2, "57% C 2p, 39% H 1s"], [13.9, 33.9, 4, "48% C 2p, 36% H 1s"], [14.6, 31.9, 2, "59% C 2p, 37% H 1s"], [15.4, 269.2, 10, "88% Zn 3d"], [15.9, 79.0, 2, "39% C 2p, 25% N 2p"], [16.5, 54.8, 2, "43% C 2p, 22% N 2p"], [17.6, 35.9, 2, "35% C 2p, 34% N 2p"], [20.9, 35.9, 4, "52% C 2s, 41% H 1s"], [21.7, 38.1, 2, "37% H 1s, 28% C 2s"], [23.6, 38.3, 2, "48% C 2s, 31% H 1s"], [29.1, 47.8, 2, "47% N 2s, 21% C 2s"], [89.0, 150.5, 6, "100% Zn 3p", "DFT's"], [136.3, 78.8, 2, "99% Zn 3s", "DFT's"], [279.3, 435.6, 8, "100% C 1s", "DFT's"], [393.0, 601.4, 2, "100% N 1s", "DFT's"]], "BEB_cross_section_Å²": {"10 eV": 0.314, "12 eV": 0.93, "15 eV": 2.69, "20 eV": 6.53, "30 eV": 12.3, "50 eV": 17.2, "70 eV": 18.4, "100 eV": 18.1, "200 eV": 14.9, "500 eV": 9.22, "1000 eV": 5.75}, "its_peak": {"eV": 78, "Å²": 18.4}, "BEB_rate_coefficient_for_Maxwellian_electrons_m³_per_s": {"kT = 2 eV": 5.3e-16, "kT = 3 eV": 3.9e-15, "kT = 5 eV": 2.4e-14, "kT = 10 eV": 1.2e-13}, "agreement": "Its first level, at 8.68 eV, is 1% above ωB97M-V's vertical ionisation energy. Its peak is 8% above that on Hartree–Fock's levels, and its rate at kT = 3 eV is 12% above theirs."}, "in_ωB97M-V": {"dipole_moment_D": 3.79, "mean_polarisability_Å³": 13.4}, "atoms_in_ωB97X-D3(BJ)_Å": "Zn 0.000 0.000 0.000; C -1.635 0.973 0.520; H -1.927 1.722 -0.239; H -1.490 1.523 1.468; H -2.502 0.308 0.666; C 1.226 -1.502 -0.371; H 1.614 -1.458 -1.406; H 0.762 -2.494 -0.245; H 2.106 -1.471 0.297; C 1.271 2.895 0.282; N 1.381 1.730 -0.596; C 1.059 2.036 -1.990; H 1.905 3.739 -0.048; H 1.556 2.614 1.307; H 0.223 3.228 0.303; H 2.317 1.343 -0.544; H 1.195 1.134 -2.606; H 0.003 2.341 -2.055; H 1.682 2.849 -2.406", "run_times": ["ωB97X-D3(BJ) relaxations of a neutral species, with its vibrations, and its single points in four functionals and with spin–orbit coupling, and its ions at that structure, its Hartree–Fock orbitals and its dipole in small fields, in PySCF (19 atoms): 561 s on 8 vCPUs (AMD EPYC).", "ωB97X-D3(BJ) single points of a neutral and its cation, with the neutral's Hartree–Fock orbitals and G0W0 levels, in PySCF (19 atoms): 187 s on 8 vCPUs (AMD EPYC)."]}